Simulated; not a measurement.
{"formula": "Ce3TcI3", "space_group": "P2_1/m", "property": "magnetic ground state among collinear orders", "method": {"name": "r²SCAN+rVV10", "program": "dft", "known_error": "On compounds of Ce, Yb and the actinides in our tests, it told rightly whether a magnet has a net moment or is an antiferromagnet in 29 of 41, and gave moments to 30 of 43 that have no magnetic order. Its competing phases and elements may have used any of our builds. Put on one zero, their energies agreed within 0.13 meV per atom in nine of ten, but about one magnetic run in fifty ended in another state."}, "notes": ["The moments are spins alone, and a site's is that within a sphere whose radius is about 0.4 of its atom's shortest bond.", "A label such as Ce1 counts that element's sites, in the structure's order.", "The values with spin–orbit coupling rest on a further run, with no atom moved and the spins started along c. All the others leave it out. A small change in Ce's spin doesn't show that the coupling matters little.", "The polarisation is averaged over about 0.1 eV.", "r²SCAN leaves the 4f electron of trivalent Ce at the Fermi level, which can make an insulator a metal. A partly filled 4f shell has several states in r²SCAN, and a calculation can end in one that is up to 0.1 eV per atom above the lowest.", "Without a U, r²SCAN+rVV10 can turn an insulating oxide or halide with moments into a metal.", "r²SCAN+rVV10 can give a metal moments that are too large, or that the real one lacks, and can choose the wrong order.", "The moment on Ce is the spin alone, without the orbital moment, which opposes the spin and is usually larger."], "caution": "Some of these results are doubtful; see the notes after them.", "structure": {"cell": {"a": 9.339, "b": 4.288, "c": 12.258, "beta": 91.98}, "sites": [["Ce", "2e", 0.0919, 0.25, 0.3858], ["Ce", "2e", 0.1242, 0.25, 0.8327], ["Ce", "2e", 0.6739, 0.25, 0.3689], ["Tc", "2e", 0.1231, 0.25, 0.6506], ["I", "2e", 0.1358, 0.25, 0.116], ["I", "2e", 0.6161, 0.25, 0.6344], ["I", "2e", 0.6204, 0.25, 0.112]], "relaxed_in": "r²SCAN+rVV10", "starting_structure": "a calculated one from the Alexandria database"}, "values": {"magnetic_order": "ferromagnetic", "kind_of_order_is_decided_in_this_method": false, "net_moment_μB_per_formula_unit": 3.29, "magnetisation_T": 0.16, "site_moments_μB": {"Ce1": 1.06, "Ce2": 0.68, "Ce3": 1.05, "Tc": -0.14}, "spin_polarisation_at_fermi_level_percent": 47, "with_spin_orbit": {"sizes_of_spin_moments_μB": {"Ce": {"from": 0.66, "to": 1.06}}, "net_spin_moment_μB_per_formula_unit": 3.31}, "without_it_on_the_same_k_points": {"sizes_of_spin_moments_μB": {"Ce": {"from": 0.68, "to": 1.07}}, "net_spin_moment_μB_per_formula_unit": 3.36}, "list_of_orders_from_another_structure_or_filling": [{"order": "spins opposed in half of the Ce2–Ce3 pairs at 3.82 Å, none of the Ce1–Ce3 pairs at 3.92 Å, none of the Ce1–Ce2 pairs at 6.79 Å and none of the Ce1–Ce3 pairs at 6.93 Å", "energy_meV_per_magnetic_atom": -11.3}, {"order": "spins opposed in half of the Ce2–Ce3 pairs at 3.82 Å, all of the Ce1–Ce3 pairs at 3.92 Å, none of the Ce1–Ce2 pairs at 6.79 Å and all of the Ce1–Ce3 pairs at 6.93 Å", "energy_meV_per_magnetic_atom": -8.0}, {"order": "spins opposed in half of the Ce2–Ce3 pairs at 3.82 Å, none of the Ce1–Ce3 pairs at 3.92 Å, none of the Ce1–Ce2 pairs at 6.79 Å and all of the Ce1–Ce3 pairs at 6.93 Å", "energy_meV_per_magnetic_atom": -0.2}, {"order": "parallel spins", "energy_meV_per_magnetic_atom": 0}, {"order": "spins opposed in all of the Ce2–Ce3 pairs at 3.82 Å, all of the Ce1–Ce3 pairs at 3.92 Å, all of the Ce1–Ce2 pairs at 6.79 Å and all of the Ce1–Ce3 pairs at 6.93 Å", "energy_meV_per_magnetic_atom": 10.6}]}, "ground_state": {"method": "r²SCAN+rVV10", "program": "dft", "energy_above_hull_meV_per_atom": 0}, "notes_on_the_results": {"notes": ["By their coarse meshes of k-points, the list's energies can be several meV off.", "The runs in the list of orders had another structure, spin state or filling of the orbitals than the ground state, so their energies don't measure the coupling of its spins.", "The magnetic order is undecided, since the lowest states are too close to rank with confidence. One of them has a net moment of 2.0 μB per formula unit, and the values are for another. The pairs that I bridges at over 140° are Ce–I–Ce at 6.80 Å (171°) and 6.93 Å (175°).", "This is the lowest state found from 18 collinear starts. The list's distances and energies, per Ce, are from rougher runs with fewer k-points, on the structure to which parallel spins first relaxed. With the two compared states relaxed and with the full k-points, the best other state (spins opposed in all of the Ce2–Ce3 pairs at 3.82 Å, none of Ce1–Ce3 at 3.92 Å, all of Ce1–Ce2 at 6.79 Å and none of Ce1–Ce3 at 6.93 Å) lies 1.5 meV per Ce higher. The list leaves out further states, from +1.0 up.", "Parallel spins gain 20 meV per Ce by a distortion that changes the crystal's symmetry, to which an opposed order led, and the comparison allows for that. Much of that gain may come from another filling of the f orbitals, and not from the atoms' moves.", "A distortion to a lower symmetry strains the crystal by up to 1.0% and shifts atoms by up to 0.09 Å, which is averaged out in the structure that is given."]}}